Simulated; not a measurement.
{"formula": "YPt2Sn", "space_group": "P6_3/mmc", "property": "Bader charges", "method": {"name": "r²SCAN, with Bader's analysis of the density", "program": "our DFT code", "known_error": "In our tests on over 100 crystals, our DFT code's and VASP's mean charges of an element differed by 0.01 e in the median, and by about 0.3 e at most, in perchlorates, where our DFT code's match a calculation with all the electrons."}, "notes": ["A Bader charge is not an oxidation state: in a salt it's usually smaller, and in an alloy it also counts how the atoms share the space.", "Our own script averages the atoms' charges, and gives any maximum of the density on a bond between two like atoms of a non-metal or metalloid to those atoms.", "Electrons between the atoms, as in an electride, count as an atom's unless the density has a maximum there.", "The values leave out spin–orbit coupling."], "caution": "The crystal's structure or ground state is in some doubt; see the notes after the results.", "values": {"mean_charges_e": {"Y": 1.84, "Pt": -1.23, "Sn": 0.62}, "mean_basin_volumes_Å3": {"Y": 14.4, "Pt": 23.5, "Sn": 19.2}}, "structure": {"cell": {"a": 4.525, "c": 9.096}, "sites": [["Y", "2c", "1/3", "2/3", 0.25], ["Pt", "4f", "1/3", "2/3", 0.5882], ["Sn", "2a", 0, 0, 0]], "relaxed_in": "r²SCAN", "starting_structure": "a calculated one from the Materials Project"}, "ground_state": {"method": "r²SCAN", "program": "our DFT code", "energy_above_hull_meV_per_atom": 0, "magnetic_order": "none"}, "notes_on_the_results": {"notes": ["The remaining notes are on the crystal's structure and ground state.", "Learned potentials relaxed some other structures of this formula and put them higher, and DFT didn't calculate them, so one may still be lower."]}, "run_times": {"this_property": ["Our DFT code, r²SCAN single point with Bader charges (8 atoms, 726 k-points): 14 s on 4 vCPUs (AMD EPYC)."]}}